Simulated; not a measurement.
{"formula": "Sc3Pd2AuIn3", "space_group": "P-62m", "property": "Mössbauer parameters", "of": {"nucleus": "197Au"}, "method": {"name": "r²SCAN", "program": "dft", "known_error": "Those of linear gold(I) were 11 to 38% too small, and those of square-planar gold(III) up to 1.9 mm/s off, most of all where the measured one is near zero."}, "notes": ["Spin–orbit coupling is left out, which can move the gradients at and beside Au and In. In our tests it moved some heavy elements' by next to nothing, and Bi's in Bi₂Se₃ by over half.", "The line was fitted to shifts from −1.47 to +2.45 mm/s, so one outside that range may be further off."], "structure": {"cell": {"a": 7.725, "c": 3.429}, "sites": [["Sc", "3f", 0.3916, 0, 0], ["Pd", "2d", "1/3", "2/3", 0.5], ["Au", "1a", 0, 0, 0], ["In", "3g", 0.7148, 0, 0.5]], "relaxed_in": "r²SCAN", "starting_structure": "a calculated one from the Open Quantum Materials Database"}, "values": {"sites": {"Au": {"isomer_shift_mm_per_s": null, "quadrupole_splitting_mm_per_s": 2.4, "Vzz_1e21_V_per_m2": 22.7, "asymmetry": 0, "Vzz_axis": "along c"}}}, "ground_state": {"method": "r²SCAN", "program": "dft", "energy_above_hull_meV_per_atom": 33, "magnetic_order": "none"}, "notes_on_the_results": {"notes": ["The parameters are for atoms at rest. Velocities are for the γ ray of 77.3 keV. The splitting has the sign of eQVzz, for the ground level's tabulated quadrupole moment Q of +547 mb (Stone, IAEA, INDC(NDS)-0833, 2021).", "At Au the isomer shift comes out as +4.29 mm/s.", "By Löwdin's projections in the DFT code, Au's d orbitals hold 9.58 electrons, and dxy + dx²−y² − (dxz + dyz)/2 − dz² is −0.02, with z along the axis of Vzz. These counts move charge from anions to cations, so they compare only between sites with like neighbours, and to about 0.03 electron. A positive imbalance makes Vzz more positive, but uneven p orbitals, which aren't counted, often outweigh it.", "The isomer shift is against a source in Pt, from the density at the nucleus by a straight line that is fitted to the measured shifts of 12 sites. It misses those by nearly a fifth of their range, so the shift isn't given as a value."]}, "run_times": {"this_property": ["r²SCAN single point with electric field gradients (9 atoms, 2,904 k-points): 80 s on 4 vCPUs (Intel Xeon).", "r²SCAN single point with electric field gradients on a coarser k-mesh as a check (9 atoms, 1,539 k-points): 63 s on 4 vCPUs (Intel Xeon).", "r²SCAN single point (9 atoms, 686 k-points): 41 s on 4 vCPUs (AMD EPYC).", "Together these used 12 vCPU-minutes."]}}